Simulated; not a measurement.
{"formula": "Y2O3", "space_group": "Ia-3", "property": "the gap, split-off energies, and Rashba and valley splittings of an insulator", "method": {"name": "a study of the band edges with spin–orbit coupling, starting from the crystal as relaxed in r²SCAN", "program": "dft", "settings": {"functional": "r2SCAN"}, "run_in": "r²SCAN with spin–orbit coupling", "as_run": ["The DFT code calculated the crystal again in r²SCAN with spin–orbit coupling, self-consistently and with no atom moved."], "in_general": "The DFT code finds the band edges self-consistently with spin–orbit coupling, on the ground state's structure. A Rashba or other linear coefficient is half the slope at which the spins' branches part, from where time reversal joins them. In r²SCAN, split-off energies lie typically 5% under the measurements in Carrier and Wei (arXiv:cond-mat/0403409). One giant Rashba splitting matches Sakano's photoemission (arXiv:1205.3005). The gaps are too narrow. The DFT code gives the levels and spins. Our own scripts take their differences and slopes, and take the crystal field out of a split-off energy by Hopfield's model."}, "notes": ["The DFT code calculated the crystal again in r²SCAN with spin–orbit coupling, self-consistently and with no atom moved.", "The crystal has an inversion, which with time reversal keeps every level twofold, so no band's spins are split."], "structure": {"cell": {"a": 10.61}, "sites": [["Y", "8a", 0, 0, 0], ["Y", "24d", 0.2825, 0, 0.25], ["O", "48e", 0.0983, 0.1408, 0.6299]], "relaxed_in": "r²SCAN", "starting_structure": "a measured one from the Crystallography Open Database"}, "values": {"band_gap_with_spin–orbit_coupling_in_r²SCAN_in_eV": 4.67, "split-off_energy_of_the_valence_edge_in_r²SCAN_in_eV": null, "spin_splitting_at_the_valence_edge_in_r²SCAN_in_meV": 0, "linear_coefficient_of_the_valence_edge's_spin_splitting_in_r²SCAN_in_eV_Å": 0, "share_of_Rashba's_pattern_in_the_valence_edge's_spins_in_r²SCAN_in_%": 0, "share_of_the_valence_edge's_spins_on_one_axis_in_r²SCAN_in_%": null, "overall_share_of_the_valence_edge's_spins_on_one_axis_in_r²SCAN_in_%": null, "split-off_energy_of_the_conduction_edge_in_r²SCAN_in_eV": null, "spin_splitting_at_the_conduction_edge_in_r²SCAN_in_meV": 0, "linear_coefficient_of_the_conduction_edge's_spin_splitting_in_r²SCAN_in_eV_Å": 0, "share_of_Rashba's_pattern_in_the_conduction_edge's_spins_in_r²SCAN_in_%": 0, "share_of_the_conduction_edge's_spins_on_one_axis_in_r²SCAN_in_%": null, "overall_share_of_the_conduction_edge's_spins_on_one_axis_in_r²SCAN_in_%": null, "valley_splitting_of_the_valence_edge_in_r²SCAN_in_meV": 0}, "notes_on_the_results": {"notes": ["Band gap with the coupling: 4.67 eV, indirect, from a point near k = (0.5, 0, 0) to Γ, against 4.67 eV without it. At the conduction edge's k-point the direct gap is only 24 meV wider. Here k is in the reciprocal axes of the conventional cell.", "Without the coupling, neither edge is a threefold level that lies clear of the other bands, so no split-off energy is given."]}, "run_times": {"this_calculation": ["r²SCAN+SOC single point with band energies (40 atoms, 3×3×3 k-mesh, with a search for the band edges over many further k-points): 24 min on 16 vCPUs (Intel Xeon)."]}}